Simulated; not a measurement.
{"formula": "Na2Sb(SO4)F3", "space_group": "Cmce", "property": "Mössbauer parameters", "of": {"nucleus": "121Sb"}, "method": {"name": "r²SCAN", "program": "dft", "known_error": "In our tests its isomer shifts missed 16 measured ones by 0.5 mm/s on average, and its quadrupole couplings missed 83 measured ones of various elements, three of them Sb's, by 10% in the median."}, "notes": ["The parameters are for atoms at rest. Velocities are for the γ ray of 37.13 keV. The coupling is eQVzz, for the ground level's tabulated quadrupole moment Q of −543 mb (Stone, IAEA, INDC(NDS)-0833, 2021).", "The isomer shift is against InSb, from the density at the nucleus by a straight line that is fitted to the measured shifts of 16 sites. In our tests that line put InSb itself at +0.47 mm/s, and not at zero. How well it ranks similar crystals hasn't been tested.", "Spin–orbit coupling is left out, which can move the gradients at and beside Sb. In our tests it moved some heavy elements' by next to nothing, and Bi's in Bi₂Se₃ by over half.", "The remaining notes are on the crystal's structure and ground state.", "The gap in r²SCAN is typically 20 to 30% too narrow, by our tests."], "values": {"sites": {"Sb": {"isomer_shift_mm_per_s": -6.38, "quadrupole_coupling_mm_per_s": 14.0, "Vzz_1e21_V_per_m2": -31.9, "asymmetry": 0.29, "Vzz_axis": "at 42° to its shortest bond (to F)"}}}, "structure": {"cell": {"a": 15.024, "b": 7.131, "c": 11.086}, "sites": [["Na", "8d", 0.1175, 0, 0], ["Na", "8e", 0.25, 0.2194, 0.25], ["Sb", "8f", 0, 0.1102, 0.3358], ["S", "8d", 0.3166, 0, 0], ["O", "16g", 0.1249, 0.165, 0.4764], ["O", "16g", 0.2398, 0.0346, 0.6065], ["F", "8f", 0, 0.1212, 0.8825], ["F", "16g", 0.0925, 0.1904, 0.2192]], "relaxed_in": "r²SCAN", "starting_structure": "a measured one from the Crystallography Open Database"}, "ground_state": {"method": "r²SCAN", "program": "dft", "energy_above_hull_meV_per_atom": 0, "magnetic_order": "none"}, "notes_on_the_results": {"notes": ["By Löwdin's projections, Sb's valence shell holds 1.77 s and 1.55 p electrons, of which the p orbital along the axis of Vzz holds 0.67 electrons, and the two across it 0.44 each on average. These counts move charge from anions to cations, so they compare only between sites with like neighbours, and to about 0.03 electron. In our tests such counts followed large changes of a gradient, but not always those of about 10%. In a few test crystals an s electron was worth about −19 mm/s of shift, and a p electron +1."]}, "run_times": {"this_property": ["r²SCAN single point with electric field gradients (44 atoms, 72 k-points): 15 s on 16 vCPUs (AMD EPYC).", "r²SCAN single point (44 atoms, 72 k-points): 24 s on 16 vCPUs (AMD EPYC).", "Together these used 10 vCPU-minutes."]}}